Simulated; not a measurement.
{"formula": "ScNi2Si3", "space_group": "I4/mmm", "property": "orbital make-up of the electronic states", "method": {"name": "r²SCAN, with Löwdin's projections of the states", "program": "our DFT code", "known_error": "In our tests on 61 crystals, our DFT code and VASP agreed within 0.05 eV on a centre and 1 point on a share nine times in ten, but another choice of orbitals often changes a share by 10 to 60% of itself, and typically moves a centre by 0.1 eV, or by 0.3 for an early metal's d and 0.7 for a metal's p."}, "notes": ["Our DFT code projects the states on free atoms' orbitals, made orthogonal by Löwdin's method, and our own script averages over energy, so counts and shares are approximate.", "A shell's centre is the mean energy of the middle 80% of its filled states, over all its element's atoms, and its marks are the means around their 10% and 90% points. Its count includes its share of the bonds, so a formally empty shell has one too.", "Energies are from the Fermi level, and states are counted down to −12 eV, or −17 for Sc 3d and Si 3p. A shell may have gaps between its marks, so its centre is a mean and needn't be a level. Weight in a distant band can pull a mark far out, and the centre too.", "Densities of states are of both spins, and are converged to about 5%, except beside narrow peaks and in dips. Those at the Fermi level are averaged over about 0.1 eV, so beside a steep edge they take in its tail.", "The rest of the states lies in shells that aren't named, such as most elements' outer s, or in no orbital, as between the atoms. Most metals' empty p shells aren't projected on, so their neighbours' counts and shares take in part of that weight.", "The d shell of Sc is wide enough to take in part of the neighbours' states, so its weight in the filled states and at the Fermi level can be too high."], "caution": "The crystal's structure or ground state is in some doubt; see the notes after the results.", "values": {"filled_shells": {"Sc 3d": {"electrons_per_atom": 1.9, "centre_eV": -2.24, "lower_mark_eV": -6.8, "upper_mark_eV": -0.3}, "Ni 3d": {"electrons_per_atom": 8.9, "centre_eV": -2.77, "lower_mark_eV": -4.4, "upper_mark_eV": -1.3}, "Si 3p": {"electrons_per_atom": 3.0, "centre_eV": -3.97, "lower_mark_eV": -8.2, "upper_mark_eV": -0.9}}, "states_at_the_fermi_level_per_eV_per_atom": 0.37, "mean_states_per_eV_per_atom_in_ranges_from_the_fermi_level": {"−1.5 to 0 eV": 0.55, "−0.3 to 0 eV": 0.4, "0 to 0.3 eV": 0.39, "0 to 1.5 eV": 0.29}, "shares_at_the_fermi_level_percent": {"Ni 3d": 32, "Si 3p": 30, "Sc 3d": 26, "the rest": 11}, "states_at_the_fermi_level_per_eV_per_atom_of_its_element": {"Sc 3d": 0.59, "Ni 3d": 0.36, "Si 3p": 0.22}}, "structure": {"cell": {"a": 3.774, "c": 23.645}, "sites": [["Sc", "4e", 0, 0, 0.1499], ["Ni", "4d", 0, 0.5, 0.25], ["Ni", "4e", 0, 0, 0.4005], ["Si", "4e", 0, 0, 0.3061], ["Si", "8g", 0, 0.5, 0.05]], "relaxed_in": "r²SCAN", "starting_structure": "a calculated one from the Materials Project"}, "ground_state": {"method": "r²SCAN", "program": "our DFT code", "energy_above_hull_meV_per_atom": 12, "magnetic_order": "ferromagnetic", "kind_of_order_is_decided_in_this_method": false}, "notes_on_the_results": {"notes": ["Within 1.5 eV of the Fermi level the density of states, per eV and atom and averaged over about 0.1 eV, is highest (0.74) at the lower end of that range. Within 1.5 eV of the Fermi level it is lowest (0.21) at +1.30 eV.", "The remaining notes are on the crystal's structure and ground state.", "The magnetic order is undecided, since the lowest states are too close to rank with confidence. DFT often gives a metal weak moments that the real one lacks, so this one's may not be real."]}, "run_times": {"this_property": ["Our DFT code, r²SCAN single point with density of states (12 atoms, 10×10×10 k-mesh, 18×18×18 k-mesh for the density of states, spin-polarised): 2.1 min on 16 vCPUs (Intel Xeon)."]}}